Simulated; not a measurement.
{"formula": "ScTaB4", "space_group": "P6/mmm", "property": "electric field gradients and quadrupole couplings", "method": {"name": "r²SCAN", "program": "dft", "known_error": "In our tests on 74 crystals, 83 quadrupole couplings of various elements lay typically 10% from the measured ones, and within 25% four times in five, though small ones can be far off."}, "notes": ["The gradients are for atoms at rest. Vzz is the tensor's principal value of largest size. A coupling is the size of eQVzz/h, for the isotope's tabulated quadrupole moment Q (Stone, IAEA, INDC(NDS)-0833, 2021).", "Spin–orbit coupling is left out, which can move the gradients at and beside Ta. In our tests it moved some heavy elements' by next to nothing, and Bi's in Bi₂Se₃ by over half."], "caution": "Some of these results are doubtful; see the notes after them.", "values": {"sites": {"Sc": {"Vzz_1e21_V_per_m2": 2.1, "asymmetry": 0.0, "isotope": "45Sc", "quadrupole_coupling_size_MHz": 11.2, "highest_NQR_line_MHz": 2.39}, "Ta": {"Vzz_1e21_V_per_m2": 5.8, "asymmetry": 0.0, "isotope": "181Ta", "quadrupole_coupling_size_MHz": 444, "highest_NQR_line_MHz": 95.2}, "B": {"Vzz_1e21_V_per_m2": 0.18, "asymmetry": 0.0, "Vzz_axis": "along c", "isotope": "11B", "quadrupole_coupling_size_MHz": 0.179, "highest_NQR_line_MHz": 0.09}}}, "structure": {"cell": {"a": 3.083, "c": 6.876}, "sites": [["Sc", "1a", 0, 0, 0], ["Ta", "1b", 0, 0, 0.5], ["B", "4h", "1/3", "2/3", 0.2559]], "relaxed_in": "r²SCAN", "starting_structure": "a calculated one from the Open Quantum Materials Database"}, "ground_state": {"method": "r²SCAN", "program": "dft", "energy_above_hull_meV_per_atom": 11, "magnetic_order": "none"}, "notes_on_the_results": {"notes": ["By Löwdin's projections, B's p orbital along the axis of Vzz holds 0.93 electrons, and the two across it 0.86 each on average. These counts move charge from anions to cations, so they compare only between sites with like neighbours, and to about 0.03 electron. In our tests an imbalance of under 0.2 electron followed the gradient poorly.", "At Sc and Ta, a coarser mesh of k-points may change the gradient by up to a quarter, or by 0.04 × 10²¹ V/m² where it is small.", "The remaining notes are on the crystal's structure and ground state.", "The crystal lies 11 meV per atom above another structure of this formula, one from Alexandria in space group Immm."]}, "run_times": {"this_property": ["r²SCAN single point with electric field gradients, 2 runs (6 atoms): 8 s (4,410 k-points) and 11 s (8,112 k-points) on 4 vCPUs (AMD EPYC).", "r²SCAN single point (6 atoms, 1,792 k-points): 6 s on 4 vCPUs (AMD EPYC).", "Together these used 1.7 vCPU-minutes."]}}